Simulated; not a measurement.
{"property": "capture of carriers at a defect's level", "host": "zinc-blende GaP", "formula": "GaP", "space_group": "F-43m", "defect": "Ag on a site of Ga", "symbol": "Ag_Ga", "level": "(+1/0)", "series": ["Capture at the levels of Ag_Ga in zinc-blende GaP", "Capture at the (+1/0) level of Ag_Ga in zinc-blende GaP, alone and with a neighbouring defect", "Capture at the (+1/0) level of defects on a site of Ga in zinc-blende GaP", "Capture at the (+1/0) level of Ag on a cation's site, in several hosts"], "method": "Every value is calculated by DFT, and not measured, in our plane-wave PAW DFT code. Each is under its method's name: the screened hybrid HSE06; DD-r²SCAN, which is r²SCAN with a share of 1/ε∞ = 0.107 of unscreened exact exchange; the middle-range hybrid HISS; or plain r²SCAN, whose gap is too narrow. The cell has 216 sites, on r²SCAN's lattice, with one mean-value k-point and smooth cutoffs centred on 330 eV (HSE06 and HISS) and 420 eV (DD-r²SCAN and r²SCAN). Each charge's start came from a search of many sites, shapes and spins in r²SCAN and HSE06. HSE06 relaxed those starts. To find two states that a downhill path joins, one charge's structure is then given the other charge and relaxed. Each method relaxed both states at those spins, and followed each along the line through the minima, with closed shells kept unpolarised. Lower electronic states were searched for at both minima's structures, and not at the other points. The points take a looser SCF tolerance than the default, which moved a test's energy by under 0.2 meV. Where the carrier leaves its orbital on the defect, the difference of the two curves is extended as a straight line. Levels have Kumagai and Oba's correction (Phys. Rev. B 89, 195205), and count from that method's own band edges. The ions beyond the cell are added, as a second vibration that a point charge displaces, to the relaxation energies, Huang–Rhys factors, light, barriers and cross-sections. Cross-sections follow Alkauskas, Yan and Van de Walle (Phys. Rev. B 90, 075202), on each method's anharmonic curves. All take HSE06's electron–phonon coupling with the bands within 26 meV of the edge, uncorrected for the cell's charge, and a point charge's Sommerfeld factor at HSE06's harmonic mean mass. That analysis is by our own code. There is no spin–orbit coupling, dispersion term, vibrational entropy or narrowing of the gap by vibrations.", "lab_check": {"result": "This kind missed most of the marks that were set before it was compared with measurements. Only its levels passed. The figures are HSE06's, mostly for Si, Ge and GaN, and no gate oxide or silicon nitride was checked.", "levels": "Passed in HSE06 and DD-r²SCAN, and missed in the other two. 55 of 57 were found, and missed by 0.13 eV on average (10% of the gap), and by up to 0.67. DD-r²SCAN's missed by 0.13, HISS's by 0.18 and r²SCAN's by 0.28. Differences within a host missed by 0.14 eV, which is 90% of their mean size, though those over 0.2 eV had the right sign in 93% of pairs. The only three in oxides (Ga₂O₃ and ZnO) were all about 0.4 eV too shallow (34 to 71% of their depth). HSE06's gaps of GaN and AlN are 8% too narrow, and the other hybrids' 5 to 16% too wide. Oxides' gaps may be further off.", "relaxation_energies": "Missed. 20 were too large by 0.17 eV on average (53% of the measured mean), as an offset and not a factor, and the other hybrids' were larger still. In GaN about 0.07 eV of that comes from how the measured ones are defined. Changes within a host were good to 28%, and those over 0.1 eV had the right sign in 96% of pairs. Ten phonon energies were 37% too low, largely as they leave out the ions beyond the cell.", "light": "Missed. All 16 energies were too low, by 0.45 eV on average (17%; DD-r²SCAN's missed by 12% and HISS's by 11%) and by up to 1.3 in ZnO, though changes over 0.2 eV within a host all had the right sign. Ten widths in GaN were within 11% on average, but their order was unreliable.", "cross_sections": "Missed badly. 30 of 44 got a value. The 16 that release under three times their relaxation energy were off by a median factor of 10, and by up to 10⁵. The other 14 were off by a median factor of about 6,000, and by up to 10¹⁰ or more, nearly all too low, as were all 7 at attractive centres.", "barriers": "Missed. The cross-sections' own had a value for only 11, which missed by 0.02 eV on average, or as much as their size. Of the 16 classical barriers on the curves, 8 were under 0.1 eV, and the rest were 0.12 to 2.3 eV. So a high barrier or a small cross-section here doesn't show that the real capture is slow."}, "known_error": "A random sample, of 69 levels of 25 defects, was repeated in HSE06 in a cell about twice as large, at one k-point. In gaps over 2 eV the levels moved by 0.3% of the gap on average, the relaxation energies by 1.5% of their mean and the barriers by 5% of theirs. In narrower gaps those were 1.3%, 7% and 27%, the last mostly in a few cases. Cross-sections typically moved under twofold, but at worst by over 10⁵ (in Ge). By the later, fuller set of those repeats, about one in nine distances between the minima, and one in seven Huang–Rhys factors, moved by 10% or more. Searching 26 crossings in all coordinates changed their barriers by about 20% of their mean, and lowered 5 by over 0.1 eV. In a small cell, VASP's HSE06 repeated 172 sums of the two relaxation energies to 0.3% of their mean in the wider gaps, and to 0.5% in the narrower. In one more it ended in another electronic state, and was 55% higher. A barrier that rests on an extended curve is rough. Searching 47 defects again, with three times the random moves, found a state that was over 0.1 eV lower at 5 of their 154 stable charges (3%), all in oxides.", "definitions": "Q is the mass-weighted distance along the straight line from the higher charge's minimum (x = 0) to the lower's (x = 1). A charge's relaxation energy is its energy at the other's structure above its own minimum. Its phonon energy is from the cell's curvature along Q about that minimum, and its Huang–Rhys factor counts the phonons in its relaxation. A barrier on the curves is the least classical energy at which the two states meet, with the carrier at its band's edge. Tunnelling or a crossing off the line can make a real activation energy far lower, and a repulsive centre's field adds to it. Marcus's is (released − λ)²/4λ, for the mean relaxation energy λ, where the two are within twofold. A capture is inverted if it releases more than the final charge's relaxation energy. Light's energies are vertical ones, between the level and that band's edge. They're given where they lie in the gap and both charges keep the carrier on the defect, and don't show that it glows. A width is at half height, for a Gaussian. It takes one vibration along the line for all those in the cell, and so is narrower than they would give wherever soft and stiff ones both take part. A cross-section is for direct capture by many phonons alone, into one final structure, and is the coefficient over √(3kT/m), with the density-of-states mass. It leaves out capture through excited or hydrogen-like states, other vibrations, Auger capture and light, so a real one can be far larger. The carrier is taken to be in its band, though many oxides trap holes by themselves. A host's atom between the sites, with an empty site beside it, has sometimes just swung aside by about 1 Å, with its bonds whole. A small v is a vacancy.", "notes_with_values_in_HSE06_unless_they_name_another_method": ["Some of these results are doubtful; see the notes after them."], "band_gap_eV": {"HSE06": 2.26, "DD-r²SCAN": 2.35, "HISS": 2.54, "r²SCAN": 1.85}, "level_above_valence_band_eV": {"HSE06": 0.02, "DD-r²SCAN": 0.07, "HISS": 0.12, "r²SCAN": -0.09}, "distance_between_the_minima_u½Å": {"HSE06": 1.97, "DD-r²SCAN": 1.89, "HISS": 1.96, "r²SCAN": 1.78}, "longest_move_of_an_atom_Å": {"HSE06": 0.07, "DD-r²SCAN": 0.07, "HISS": 0.08, "r²SCAN": 0.07}, "part_of_each_relaxation_energy_from_ions_beyond_the_cell_eV": 0.02, "states": [{"charge": 1, "net_spin_μB": 3, "structure_in_HSE06": "One Ag lies on a 4-fold site of Ga, with 4 P at 2.46 to 2.47 Å.", "relaxation_energy_eV": {"HSE06": 0.14, "DD-r²SCAN": 0.13, "HISS": 0.16, "r²SCAN": 0.11}, "phonon_energy_meV": {"HSE06": 16, "DD-r²SCAN": 16, "HISS": 17, "r²SCAN": 15}, "Huang_Rhys_factor": {"HSE06": 7.8, "DD-r²SCAN": 7.3, "HISS": 8.6, "r²SCAN": 6.2}}, {"charge": 0, "net_spin_μB": 2, "structure_in_HSE06": "One Ag lies on a 4-fold site of Ga, with 4 P at 2.41 to 2.46 Å.", "relaxation_energy_eV": {"HSE06": 0.15, "DD-r²SCAN": 0.14, "HISS": 0.18, "r²SCAN": 0.12}, "phonon_energy_meV": {"HSE06": 17, "DD-r²SCAN": 17, "HISS": 18, "r²SCAN": 16}, "Huang_Rhys_factor": {"HSE06": 8.0, "DD-r²SCAN": 7.5, "HISS": 8.7, "r²SCAN": 6.5}}], "electron_capture": {"reaction": "Ag_Ga(+1) + e⁻ → Ag_Ga(0)", "centre": "attractive", "energy_released_eV": {"HSE06": 2.24, "DD-r²SCAN": 2.28, "HISS": 2.42, "r²SCAN": 1.94}, "barrier_rests_on_an_extended_curve_in": "HSE06, DD-r²SCAN, HISS and r²SCAN", "barrier_on_the_curves_eV": {"HSE06": "over 2.5", "DD-r²SCAN": "over 2.5", "HISS": "over 2.5", "r²SCAN": "over 2.5"}, "Marcus's_barrier_eV": {"HSE06": "over 2.5", "DD-r²SCAN": "over 2.5", "HISS": "over 2.5", "r²SCAN": "over 2.5"}, "emitted_light_eV": {"HSE06": 2.09, "DD-r²SCAN": 2.14, "HISS": 2.25, "r²SCAN": 1.81}, "its_width_at_0_K_eV": {"HSE06": 0.13, "DD-r²SCAN": 0.13, "HISS": 0.15, "r²SCAN": 0.12}, "doubts_on_the_cross_section": "In HSE06 the capture releases over three times its relaxation energy, where one vibration gives far too little, and other routes usually take over. An attractive centre often captures much faster through its hydrogen-like states.", "direct_multiphonon_cross_section_at_300_K_cm²": {"HSE06": "under 1e-24", "DD-r²SCAN": "under 1e-24", "HISS": "under 1e-24", "r²SCAN": "under 1e-24"}, "in_HSE06": {"coupling_eV_per_u½Å": 0.0036, "coupling_taken_at": "Ag_Ga(0)", "Sommerfeld_factor_at_300_K": 7.9}}, "hole_capture": {"reaction": "Ag_Ga(0) + h⁺ → Ag_Ga(+1)", "centre": "neutral", "energy_released_eV": {"HSE06": 0.02, "DD-r²SCAN": 0.07, "HISS": 0.12, "r²SCAN": -0.09}, "barrier_on_the_curves_eV": {"HSE06": 0.03, "DD-r²SCAN": 0.01, "HISS": 0.0, "r²SCAN": 0.09}, "Marcus's_barrier_eV": {"HSE06": 0.03, "DD-r²SCAN": 0.01, "HISS": 0.0, "r²SCAN": 0.09}, "absorbed_light_that_frees_the_carrier_eV": {"HSE06": 0.17, "DD-r²SCAN": 0.22, "HISS": 0.29}, "direct_multiphonon_cross_section_at_300_K_cm²": {"HSE06": 4e-15, "DD-r²SCAN": 1.6e-14, "HISS": 2.1e-14}, "its_range_among_the_hybrids_in_decades": 0.7, "in_HSE06": {"coupling_eV_per_u½Å": 0.025, "coupling_taken_at": "Ag_Ga(+1)", "Sommerfeld_factor_at_300_K": 1.0, "coefficient_at_300_K_cm³_per_s": 5.7e-08, "cross_section_cm²": {"150 K": 3.3e-15, "450 K": 3.8e-15}, "its_activation_energy_near_300_K_eV": 0.0}}, "agreement_between_methods": {"the_level_lies": {"in the gap's lower half": "HSE06, DD-r²SCAN and HISS", "outside the gap": "r²SCAN"}, "the_lower_barrier_on_the_curves_is": {"the hole's": "HSE06, DD-r²SCAN, HISS and r²SCAN"}, "the_electron's_capture_is": {"inverted": "HSE06, DD-r²SCAN, HISS and r²SCAN"}, "the_hole's_capture_is": {"not inverted": "HSE06, DD-r²SCAN, HISS and r²SCAN"}, "range_of_λ_among_the_hybrids_as_percent_of_its_mean": 22}, "atoms_in_HSE06": {"orbital_that_takes_the_carrier": "By Löwdin's projections at x = 0.5 and one k-point, which can make like atoms differ, it has 39% on P4 (mostly p) and 10% on Ag1 (mostly d), and 8% on the half of the atoms that is furthest from the defect.", "bonds_and_near_distances_that_change_most_Å_from_+1_to_0": ["P4–Ag1 2.473 → 2.413", "Ga4–P4 2.363 → 2.321", "Ga3–P4 2.363 → 2.321", "Ga5–P4 2.363 → 2.322", "Ga2–P3 2.357 → 2.329", "Ga1–P2 2.357 → 2.329"], "columns": "atom | place at x = 0, in Å from the defect's middle | move to x = 1, in Å | moments at x = 0 and 1, in μB | Bader charges likewise", "nearest_atoms": ["Ag1 | 0.00 0.00 0.00 | -0.04 0.04 -0.04 | 0.40 0.30 | 0.15 0.14", "P1 | -1.44 -1.41 1.41 | 0.06 -0.01 0.01 | 0.30 0.28 | -0.77 -0.76", "P2 | 1.41 1.44 1.41 | 0.01 -0.07 0.01 | 0.30 0.28 | -0.76 -0.76", "P3 | 1.41 -1.41 -1.44 | 0.01 -0.01 0.07 | 0.30 0.28 | -0.76 -0.76", "P4 | -1.43 1.43 -1.43 | -0.01 0.01 -0.01 | 0.36 0.03 | -0.73 -0.89", "Ga1 | 2.73 0.00 2.73 | 0.02 -0.01 0.02 | 0.02 0.01 | 0.96 0.97", "Ga2 | 2.73 -2.73 0.00 | 0.02 -0.02 0.01 | 0.02 0.01 | 0.96 0.97", "Ga3 | -2.75 -0.01 -2.75 | -0.01 0.07 0.00 | 0.03 0.01 | 0.96 0.97", "Ga4 | -2.75 2.75 0.01 | -0.01 0.01 -0.07 | 0.03 0.01 | 0.96 0.97", "Ga5 | 0.01 2.75 -2.75 | -0.07 0.00 0.00 | 0.03 0.01 | 0.96 0.97"]}, "curves_in_HSE06": {"columns": "x | Q in u½Å | the cell's energy in eV above its own minimum, of Ag_Ga(+1) | of Ag_Ga(0). Brackets mark a point that the curve leaves out, as one charge's electrons are changing their state there or before it, and a dash one that wasn't obtained.", "points": ["-4.93 | -9.68 | 2.584 | –", "-3.56 | -6.99 | 1.388 | –", "-2.30 | -4.52 | 0.592 | –", "-1.10 | -2.16 | 0.138 | (0.351)", "0.00 | 0.00 | 0.000 | 0.125", "0.25 | 0.49 | 0.007 | 0.071", "0.50 | 0.98 | 0.029 | 0.032", "0.75 | 1.47 | 0.065 | 0.008", "1.00 | 1.97 | 0.116 | 0.000", "2.04 | 4.02 | (0.366) | 0.144", "3.12 | 6.14 | – | 0.608", "4.20 | 8.25 | – | 1.407", "5.32 | 10.45 | – | 2.606"]}, "host_crystal": {"primitive_cell_Å": ["2.7260 -2.7260 0.0000", "-2.7260 0.0000 -2.7260", "2.7260 2.7260 0.0000"], "supercell_matrix": [[-3, -6, -3], [-3, 0, 3], [-3, 0, -3]], "nearest_image_Å": 16.4, "means_over_directions_in_r²SCAN": {"optical_permittivity": 9.38, "static_permittivity": 11.4, "mean_longitudinal_optical_phonon_meV": 49}, "masses_of_one_band_and_valley_in_HSE06": {"electron": {"density_of_states": 0.38, "harmonic_mean": 0.3}, "hole": {"density_of_states": 0.66, "harmonic_mean": 0.23}}}, "notes_on_the_results": {"notes_with_values_in_HSE06_unless_they_name_another_method": ["In the search for starts Ag_Ga(+1) had another spin within 0.1 eV, so its spin is undecided.", "At the other charge's structure Ag_Ga(+1) has a lower electronic state than the one whose values are given: by 0.11 eV in r²SCAN (net spin 1 μB).", "In the search for starts Ag_Ga(0) had another spin within 0.1 eV, so its spin is undecided.", "In r²SCAN the level lies outside the gap, so one of the two charges would give up its carrier to a band.", "In this host bonds that should be equal can come out slightly unequal. "]}, "run_times": ["HSE06 relaxation and search for lower electronic states in our DFT code, 3 runs (216 atoms): 41 to 57 s each on one H100.", "HSE06 in our DFT code: both charges' relaxations, the points of both curves, and the searches for lower electronic states (216 atoms): 408 s on one H100.", "HSE06 relaxation of the perfect supercell, and band edges in the primitive cell, in our DFT code (216 atoms): 15 s on one H200.", "HSE06 electron–phonon couplings with the band edges in our DFT code (216 atoms): 400 s on one H100.", "DD-r²SCAN in our DFT code: both charges' relaxations, the points of both curves, and the searches for lower electronic states (216 atoms): 540 s on one H100.", "DD-r²SCAN relaxation of the perfect supercell, and band edges in the primitive cell, in our DFT code (216 atoms): 14 s on one H200.", "HISS in our DFT code: both charges' relaxations, the points of both curves, and the searches for lower electronic states (216 atoms): 489 s on one H100.", "HISS relaxation of the perfect supercell, and band edges in the primitive cell, in our DFT code (216 atoms): 50 s on one H200.", "r²SCAN in our DFT code: both charges' relaxations, the points of both curves, and the searches for lower electronic states (216 atoms): 2,742 s on 32 vCPUs (AMD EPYC 9755).", "r²SCAN relaxation of the perfect supercell, and band edges in the primitive cell, in our DFT code (216 atoms): 59 s on 32 vCPUs (Intel Xeon)."]}